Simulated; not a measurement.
{"formula": "HfTi4Mn5", "space_group": "P4/mmm", "property": "Bader charges", "method": {"name": "r²SCAN, with Bader's analysis of the density", "program": "our DFT code", "known_error": "In our tests on over 100 crystals, our DFT code's and VASP's mean charges of an element differed by 0.01 e in the median, and by about 0.3 e at most, in perchlorates, where our DFT code's match a calculation with all the electrons."}, "notes": ["Sites are numbered by element in the order of the structure's list, and are given only where an element's atoms differ by 0.05 e or more.", "A Bader charge is not an oxidation state: in a salt it's usually smaller, and in an alloy it also counts how the atoms share the space.", "Our own script averages the atoms' charges, and gives any maximum of the density on a bond between two like atoms of a non-metal or metalloid to those atoms.", "Electrons between the atoms, as in an electride, count as an atom's unless the density has a maximum there.", "The values leave out spin–orbit coupling.", "The remaining notes are on the crystal's structure and ground state.", "r²SCAN can give a metal moments that are too large, or that the real one lacks, and can choose the wrong order.", "r²SCAN's large moments on Mn made several metals' volumes over 5% too large in our tests."], "structure": {"cell": {"a": 3.053, "c": 16.1}, "sites": [["Hf", "1a", 0, 0, 0], ["Ti", "2g", 0, 0, 0.2192], ["Ti", "2g", 0, 0, 0.4018], ["Mn", "1d", 0.5, 0.5, 0.5], ["Mn", "2h", 0.5, 0.5, 0.1194], ["Mn", "2h", 0.5, 0.5, 0.3107]], "relaxed_in": "r²SCAN", "starting_structure": "a calculated one from the Alexandria database"}, "values": {"mean_charges_e": {"Hf": 0.83, "Ti": 1.06, "Mn": -1.01}, "charges_of_unlike_sites_e": {"Mn1": -0.99, "Mn2": -0.86, "Mn3": -1.17}, "mean_basin_volumes_Å3": {"Hf": 17.0, "Ti": 11.0, "Mn": 17.8}}, "ground_state": {"method": "r²SCAN", "program": "our DFT code", "energy_above_hull_meV_per_atom": 34, "magnetic_order": "ferrimagnetic"}, "run_times": {"this_property": ["Our DFT code, r²SCAN single point with Bader charges (10 atoms, 576 k-points, spin-polarised): 91 s on 4 vCPUs (AMD EPYC)."]}}